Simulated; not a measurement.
{"formula": "ScZr6Zn2", "space_group": "C2/m", "property": "plasma frequency and Fermi velocity", "method": {"name": "r²SCAN", "program": "The DFT code and BoltzTraP2 26.3.1", "known_error": "In our tests on 28 metals, its plasma frequencies missed the measured ones by 13% in the median and were mostly too high, most of all in the magnets Fe and FeSn, at 1.7 and 2.6 times the measured."}, "notes": ["BoltzTraP2 interpolated the bands from 6522 irreducible k-points. The sums over the Fermi surface are at 300 K, without spin–orbit coupling. The plasma frequency is Drude's, unscreened. All electrons are taken to have one mean free path λ, which isn't calculated. Correlations that make electrons heavier are left out."], "structure": {"cell": {"a": 11.642, "b": 3.273, "c": 10.587, "beta": 107.1}, "sites": [["Sc", "2a", 0, 0, 0], ["Zr", "4i", 0.0154, 0, 0.3478], ["Zr", "4i", 0.3114, 0, 0.124], ["Zr", "4i", 0.3092, 0, 0.4095], ["Zn", "4i", 0.3638, 0, 0.7981]], "relaxed_in": "r²SCAN", "starting_structure": "a calculated one from the Alexandria database"}, "values": {"plasma_frequency_eV": 2.65, "rms_fermi_velocity_1e5_m_per_s": 2.63, "resistivity_times_mean_free_path_1e-16_ohm_m2": 20.2, "lowest_plasma_frequency_eV": 2.17, "highest_plasma_frequency_eV": 3.21, "resistivity_times_mean_free_path_along_best_axis_1e-16_ohm_m2": 15.3, "resistivity_times_mean_free_path_along_worst_axis_1e-16_ohm_m2": 27.0}, "ground_state": {"method": "r²SCAN", "program": "dft", "energy_above_hull_meV_per_atom": 65, "magnetic_order": "none"}, "notes_on_the_results": {"notes": ["The plasma frequency is 3.21 eV along b, 2.44 at 6° from the normal to the ab plane and 2.17 at 6° from a, with a root mean square of 2.65. On their own k-mesh, these sums have 0.83 states per eV and atom at the Fermi level.", "The resistivity times λ is 15.3 × 10⁻¹⁶ Ω m² along b, 21.6 at 5° from the normal to the ab plane and 27.0 at 5° from a, with a harmonic mean of 20.2."]}, "run_times": {"this_property": ["r²SCAN single point with band energies, 13 runs (9 atoms, 225 k-points): from 11 s (bands at 124 k-points) to 36 s (bands at 1,631 k-points) on 16 vCPUs, summing to 5.3 min.", "BoltzTraP2, band interpolation and Boltzmann transport, 4 runs (9 atoms, 8 bands): from 2 s (124 irreducible k-points) to 25 s (2,378 irreducible k-points) on 4 vCPUs (AMD EPYC), summing to 35 s.", "BoltzTraP2, band interpolation and Boltzmann transport (9 atoms, 8 bands, 6,522 irreducible k-points): 92 s on 32 vCPUs (AMD EPYC).", "Together these used 2.3 vCPU-hours."]}}